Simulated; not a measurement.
{"formula": "ZnIn2S4", "space_group": "P6_3mc", "property": "Bader charges", "method": {"name": "r²SCAN+rVV10, with Bader's analysis of the density", "program": "our DFT code", "known_error": "In our tests on over 100 crystals, our DFT code's and VASP's mean charges of an element differed by 0.01 e in the median, and by about 0.3 e at most, in perchlorates, where our DFT code's match a calculation with all the electrons."}, "notes": ["Sites are numbered by element in the order of the structure's list, and are given only where an element's atoms differ by 0.05 e or more.", "A Bader charge is not an oxidation state: in a salt it's usually smaller, and in an alloy it also counts how the atoms share the space.", "Our own script averages the atoms' charges, and gives any maximum of the density on a bond between two like atoms of a non-metal or metalloid to those atoms.", "The remaining notes are on the crystal's structure and ground state.", "A real form can lie above another if it is made at high pressure or temperature. DFT can also misrank two forms, as r²SCAN puts rutile above anatase, and hcp Co above bcc."], "caution": "The crystal's structure or ground state is in some doubt; see the notes after the results.", "structure": {"cell": {"a": 3.875, "c": 24.458}, "sites": [["Zn", "2a", 0, 0, 0], ["In", "2b", "1/3", "2/3", 0.1562], ["In", "2b", "1/3", "2/3", 0.8187], ["S", "2a", 0, 0, 0.1051], ["S", "2a", 0, 0, 0.3619], ["S", "2b", "1/3", "2/3", 0.7189], ["S", "2b", "1/3", "2/3", 0.9791]], "relaxed_in": "r²SCAN+rVV10", "starting_structure": "a measured one from the Crystallography Open Database"}, "values": {"mean_charges_e": {"Zn": 0.96, "In": 1.38, "S": -0.93}, "charges_of_unlike_sites_e": {"In1": 1.45, "In2": 1.31, "S1": -0.92, "S2": -0.83, "S3": -1.0, "S4": -0.97}, "mean_basin_volumes_Å3": {"Zn": 13.4, "In": 16.9, "S": 28.0}}, "ground_state": {"method": "r²SCAN+rVV10", "program": "our DFT code", "energy_above_hull_meV_per_atom": 79, "magnetic_order": "none"}, "notes_on_the_results": {"notes": ["The remaining notes are on the crystal's structure and ground state.", "The crystal's relaxation moved far from the starting structure.", "The crystal lies 79 meV per atom above another structure of this formula, one from the Materials Project in space group Fd-3m.", "At its size, the gap in r²SCAN+rVV10 is typically 20 to 40% too narrow, by our tests, and can be under half the real one."]}, "run_times": {"this_property": ["Our DFT code, r²SCAN+rVV10 single point with Bader charges (14 atoms, 200 k-points): 40 s on 4 vCPUs (AMD EPYC)."]}}